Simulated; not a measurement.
{"series": "Mean threshold displacement energies in the monoclinic baddeleyite structure", "what_changes": "the crystal and the struck atom", "about": "These values are gathered from the members' own records, and the series may have further members that aren't given here. A pair of members is compared in the methods that have both. The methods disagree on it if two put it in opposite orders, each by more than any stated margin, and it's otherwise too close to tell if one is within that margin. Signs are counted likewise. A percentage is null where the mean size is within the margin. Agreement between methods doesn't show that they're right.", "quantities": [{"quantity": "the mean over random directions of the threshold for any lasting damage, in eV", "methods_and_checks": ["Molecular dynamics in r²SCAN, in VASP, from rest, in cells of about 140 to 200 atoms. The damage may be among any of the crystal's elements, and not only the struck one. In oxides this method missed its check against measurements. It sets r²SCAN's least threshold for a vacancy and an interstitial, over 10 to 16 directions, against one study's least threshold for each atom, as measured by irradiation with electrons: Al in Al2O3, 16.4 against 18 eV (−9%, Radiation Effects 74, 181 (1983)); O in Al2O3, 21.6 against 76 eV (−72%, Radiation Effects 74, 181 (1983)); O in MgO, 19.7 against 49 eV (−60%, J. Chem. Phys. 90, 807 (1989)). Other measurements for O in Al2O3 run from 40 to 90 eV. The median error is 60%, against a pass mark of 25%. Of the 3 pairs whose measured values differ by a factor of 1.5 or more, 3 are in the right order, against a mark of 80%, and the error in their log ratios is 81% of those ratios' size, against a mark of 50%. That is 3 of the 6 atoms that were planned, and the rest were left out for their cost and their little use in chips. Our damage may be among any element and has to last only a picosecond or less, whereas a measurement is put down to one element, and sees only defects that last far longer. The cause of the miss isn't known. These lowest pairs were each run for 0.5 ps at about 280 K and at 890 K. That of O in Al2O3 healed in one of its two runs, but the next lowest, at 23.7 eV, lasted, as did the other two."], "members": [{"member": "Hf, bonded to 7 O, in HfO2 (monoclinic baddeleyite structure)", "note": "It's the mean of only 6 directions, with a standard error of 22%. In 1 of its 6 directions, the kick empties a site of another element, and none of Hf.", "r²SCAN": 34.7}, {"member": "O, bonded to 3 Hf, in HfO2 (monoclinic baddeleyite structure)", "note": "It's the mean of only 6 directions, with a standard error of 20%.", "r²SCAN": 43.3}, {"member": "O, bonded to 4 Hf, in HfO2 (monoclinic baddeleyite structure)", "note": "It's the mean of only 6 directions, with a standard error of 13%.", "r²SCAN": 29.6}]}, {"quantity": "the mean over random directions of the threshold for a vacancy and an interstitial, in eV", "methods_and_checks": ["Molecular dynamics in r²SCAN, in VASP, from rest, in cells of about 140 to 200 atoms. The damage may be among any of the crystal's elements, and not only the struck one. In oxides this method missed its check against measurements. It sets r²SCAN's least threshold for a vacancy and an interstitial, over 10 to 16 directions, against one study's least threshold for each atom, as measured by irradiation with electrons: Al in Al2O3, 16.4 against 18 eV (−9%, Radiation Effects 74, 181 (1983)); O in Al2O3, 21.6 against 76 eV (−72%, Radiation Effects 74, 181 (1983)); O in MgO, 19.7 against 49 eV (−60%, J. Chem. Phys. 90, 807 (1989)). Other measurements for O in Al2O3 run from 40 to 90 eV. The median error is 60%, against a pass mark of 25%. Of the 3 pairs whose measured values differ by a factor of 1.5 or more, 3 are in the right order, against a mark of 80%, and the error in their log ratios is 81% of those ratios' size, against a mark of 50%. That is 3 of the 6 atoms that were planned, and the rest were left out for their cost and their little use in chips. Our damage may be among any element and has to last only a picosecond or less, whereas a measurement is put down to one element, and sees only defects that last far longer. The cause of the miss isn't known. These lowest pairs were each run for 0.5 ps at about 280 K and at 890 K. That of O in Al2O3 healed in one of its two runs, but the next lowest, at 23.7 eV, lasted, as did the other two."], "members": [{"member": "Hf, bonded to 7 O, in HfO2 (monoclinic baddeleyite structure)", "note": "It's the mean of only 4 directions, with a standard error of 13%. It leaves out 2 directions in which no threshold was found, and so may be too low. In 1 of its 4 directions, the kick empties a site of another element, and none of Hf.", "r²SCAN": 46.0}, {"member": "O, bonded to 3 Hf, in HfO2 (monoclinic baddeleyite structure)", "note": "It's the mean of only 6 directions, with a standard error of 20%.", "r²SCAN": 43.3}, {"member": "O, bonded to 4 Hf, in HfO2 (monoclinic baddeleyite structure)", "note": "It's the mean of only 6 directions, with a standard error of 13%.", "r²SCAN": 29.6}]}]}